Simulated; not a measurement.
{"formula": "Li3PuCl8", "space_group": "R-3m", "property": "band gap", "method": {"name": "HSE06, without phonons or spin–orbit coupling", "program": "dft", "known_error": "We have no test on such magnets, and in our tests on four magnetic dioxides of actinides HSE06 missed the measured gap by 0.3 eV on average."}, "notes": ["Whether the gap is direct is judged in the zone of the magnetic cell, which is twice as large as the crystal's primitive cell and folds its bands.", "Spin–orbit coupling, which is left out, splits a partly filled f shell, and may change this gap markedly.", "The remaining notes are on the crystal's structure and ground state.", "A partly filled 5f shell has several states in r²SCAN, and a calculation can end in one that is up to 0.1 eV per atom above the lowest, with another gap and another ranking of the magnetic orders.", "r²SCAN puts the filled 5f levels of plutonium too high and the empty ones too low, so the real gap may be much wider than r²SCAN's, as it was by 1.5 to 2 eV in our tests of three dioxides.", "r²SCAN+rVV10 can choose the wrong magnetic order, or give one to a crystal that really has none."], "caution": "The crystal's structure or ground state is in some doubt; see the notes after the results.", "values": {"band_gap_eV": 1.11, "gap_type": "indirect, but nearly direct", "least_direct_gap_eV": 1.12, "band_gap_with_spin_orbit_eV": null}, "structure": {"cell": {"a": 7.485, "c": 17.187}, "sites": [["Li", "9d", 0.5, 0, 0.5], ["Pu", "3b", 0, 0, 0.5], ["Cl", "6c", 0, 0, 0.2298], ["Cl", "18h", 0.1575, 0.8425, 0.5855]], "relaxed_in": "r²SCAN+rVV10", "starting_structure": "a calculated one from the Alexandria database"}, "ground_state": {"method": "r²SCAN+rVV10", "program": "dft", "energy_above_hull_meV_per_atom": 102, "band_gap_eV": 0.34, "band_gap_with_spin_orbit_eV": 0.41, "magnetic_order": "antiferromagnetic", "kind_of_order_is_decided_in_this_method": false}, "notes_on_the_results": {"notes": ["HSE06 with spin–orbit coupling isn't set up here for magnets. The change that the coupling makes in r²SCAN+rVV10 would leave a gap of 1.18 eV, but what it does to this partly filled shell there needn't hold in HSE06.", "The remaining notes are on the crystal's structure and ground state.", "The crystal's relaxation began in space group C2/m with 12 atoms in the primitive cell, and ended within 0.03 Å of the higher symmetry of space group R-3m.", "The ground state's moments on plutonium are the spins alone, without the orbital moments that spin–orbit coupling brings. The real moments on plutonium, and their order, may be quite different, or they may vanish.", "The magnetic order is undecided, since the states that were compared may fill their orbitals differently."]}, "run_times": {"this_property": ["HSE06 single point with band energies (24 atoms, 15 k-points, bands at 9 k-points, spin-polarised): 24 min on 16 vCPUs (Intel Xeon).", "PBEsol+U single point, 2 runs (24 atoms, 4 k-points, spin-polarised): 13 to 17 s each on 4 vCPUs (Intel Xeon).", "PBEsol+U search for the lowest filling of the orbitals (24 atoms, 4 k-points, spin-polarised, light settings): 1.8 min on 4 vCPUs (Intel Xeon).", "HSE06 single point (24 atoms, 15 k-points, spin-polarised): 18 min on 16 vCPUs (AMD EPYC).", "Together these used 11 vCPU-hours."]}}